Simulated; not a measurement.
{"formula": "La2Rh5SnB2", "space_group": "P4/mbm", "property": "Mössbauer parameters", "of": {"nucleus": "119Sn"}, "method": {"name": "r²SCAN", "program": "dft", "known_error": "In our tests its isomer shifts missed 27 measured ones by 0.12 mm/s on average, and its splittings were typically a quarter off, and too large for tin(II)."}, "notes": ["The parameters are for atoms at rest. Velocities are for the γ ray of 23.87 keV. The splitting has the sign of eQVzz, for the excited level's tabulated quadrupole moment Q of −132 mb (Stone, IAEA, INDC(NDS)-0833, 2021).", "The isomer shift is against CaSnO₃ or SnO₂, from the density at the nucleus by a straight line that is fitted to the measured shifts of 27 sites. How well it ranks similar crystals hasn't been tested.", "Spin–orbit coupling is left out, which can move the gradients at and beside Sn. In our tests it moved some heavy elements' by next to nothing, and Bi's in Bi₂Se₃ by over half."], "structure": {"cell": {"a": 9.805, "c": 3.293}, "sites": [["La", "4g", 0.1773, 0.6773, 0], ["Rh", "2c", 0, 0.5, 0.5], ["Rh", "8j", 0.0702, 0.2303, 0.5], ["Sn", "2a", 0, 0, 0], ["B", "4g", 0.3813, 0.8813, 0]], "relaxed_in": "r²SCAN", "starting_structure": "a calculated one from the Alexandria database"}, "values": {"sites": {"Sn": {"isomer_shift_mm_per_s": 1.49, "quadrupole_splitting_mm_per_s": -1.36, "Vzz_1e21_V_per_m2": 16.4, "asymmetry": 0, "Vzz_axis": "along c"}}}, "ground_state": {"method": "r²SCAN", "program": "dft", "energy_above_hull_meV_per_atom": 50, "magnetic_order": "none"}, "notes_on_the_results": {"notes": ["By Löwdin's projections, Sn's valence shell holds 1.32 s and 2.83 p electrons, of which the p orbital along the axis of Vzz holds 0.81 electrons, and the two across it 1.01 each on average. These counts move charge from anions to cations, so they compare only between sites with like neighbours, and to about 0.03 electron. In our tests such counts followed large changes of a gradient, but not always those of about 10%. In a few test crystals an s electron was worth about +3.6 mm/s of shift, and a p electron −0.4."]}, "run_times": {"this_property": ["r²SCAN single point with electric field gradients, 2 runs (20 atoms): 12 s (600 k-points) and 18 s (288 k-points) on 16 vCPUs.", "r²SCAN single point (20 atoms, 288 k-points): 28 s on 16 vCPUs (Intel Xeon).", "Together these used 15 vCPU-minutes."]}}